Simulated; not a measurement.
{"formula": "Mg14AlSb", "space_group": "P-6m2", "property": "Bader charges", "method": {"name": "r²SCAN, with Bader's analysis of the density", "program": "our DFT code", "known_error": "In our tests on over 100 crystals, our DFT code's and VASP's mean charges of an element differed by 0.01 e in the median, and by about 0.3 e at most, in perchlorates, where our DFT code's match a calculation with all the electrons."}, "notes": ["A Bader charge is not an oxidation state: in a salt it's usually smaller, and in an alloy it also counts how the atoms share the space.", "Our own script averages the atoms' charges, and gives any maximum of the density on a bond between two like atoms of a non-metal or metalloid to those atoms.", "Electrons between the atoms, as in an electride, count as an atom's unless the density has a maximum there.", "The values leave out spin–orbit coupling."], "caution": "Some of these results are doubtful; see the notes after them.", "structure": {"cell": {"a": 6.299, "c": 10.293}, "sites": [["Mg", "2g", 0, 0, 0.2499], ["Mg", "3j", 0.8339, 0.1661, 0], ["Mg", "3k", 0.8337, 0.1663, 0.5], ["Mg", "6n", 0.4999, 0.5001, 0.2451], ["Al", "1c", "1/3", "2/3", 0], ["Sb", "1d", "1/3", "2/3", 0.5]], "relaxed_in": "r²SCAN", "starting_structure": "a calculated one from the Materials Project"}, "values": {"mean_charges_e": {"Mg": null, "Al": -3.41, "Sb": -2.72}, "mean_basin_volumes_Å3": {"Mg": 12.6, "Al": 54.2, "Sb": 50.7}, "electrons_outside_the_atoms_per_formula_unit": null}, "ground_state": {"method": "r²SCAN", "program": "our DFT code", "energy_above_hull_meV_per_atom": 59, "magnetic_order": "none"}, "notes_on_the_results": {"notes": ["The density has maxima away from the nuclei, whose 7.40 electrons per formula unit belong to no atom.", "Some are so faint that a small change of the density could remove them. Mg has +0.97 e with them and about +0.56 without, so its charge is not settled.", "The basins leave out 21% of the cell, where the density is under 0.001 electrons per bohr³ or belongs to no atom.", "The remaining notes are on the crystal's structure and ground state.", "Learned potentials relaxed some other structures of this formula and put them higher, and DFT didn't calculate them, so one may still be lower."]}, "run_times": {"this_property": ["Our DFT code, r²SCAN single point with Bader charges (16 atoms, 847 k-points): 35 s on 16 vCPUs (Intel Xeon)."]}}